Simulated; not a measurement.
{"series": "ZrO2 with 2 Si on cation sites, in a cell of 32 formula units, as a (111) film", "what_changes": "the strain", "about": "These values are gathered from the members' own records, and the series may have further members that aren't given here. A pair of members is compared in the methods that have both. The methods disagree on it if two put it in opposite orders, each by more than any stated margin, and it's otherwise too close to tell if one is within that margin. Signs are counted likewise. A percentage is null where the mean size is within the margin. Agreement between methods doesn't show that they're right.", "quantities": [{"quantity": "the monoclinic (P2₁/c) phase's energy over that of the polar phase in the film's named orientation, in meV per formula unit"}, {"quantity": "the tetragonal (P4₂/nmc) phase's energy over that of the polar phase in the film's named orientation, in meV per formula unit"}, {"quantity": "the best-oriented polar phase's energy over that of the polar phase in the film's named orientation, in meV per formula unit"}, {"quantity": "the polar phase's gap, in eV", "methods_and_checks": ["DFT, from structures that the learned potential PET-MAD proposed. Each semilocal functional has its own relaxations, and any other method is a single point on those of r²SCAN+rVV10. A film is a bulk cell, strained from its own composition's stress-free polar phase. The gap counts a defect's level. The nearest checks against measurements follow. The HSE06 gap, against a film of Hf0.5Zr0.5O2: 6% too high on 1 value (mark 10%). This met our marks."], "agreement": {"margin": 0.03, "all methods": {"on_each_pair's_order": {"agree": 3, "disagree": 0, "too_close_to_tell": 3}}}}, {"quantity": "the barrier to uniform reversal across the cation planes, in meV per formula unit"}, {"quantity": "the barrier on the lowest free path found, in meV per formula unit"}, {"quantity": "the polarisation that reverses across the cation planes, in μC/cm²", "methods_and_checks": ["DFT, from structures that the learned potential PET-MAD proposed. Each semilocal functional has its own relaxations, and any other method is a single point on those of r²SCAN+rVV10. A film is a bulk cell, strained from its own composition's stress-free polar phase. The nearest checks against measurements follow, for r²SCAN+rVV10. The polarisation by the tetragonal route, against spontaneous ones inferred from Y-doped HfO2 films: 12% off on 3 values (mark 20%). This met our marks. That polarisation, against √3 times the remanent one of (111) HfO2 films with Ce, Y or Zr: 2.1 times as large on 5 values (mark 20%); the changes are 46% off; 2 of 2 go the right way. This missed our marks. A remanent value counts only the part of a film that is polar and switches."]}]}